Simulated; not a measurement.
{"formula": "LuRuB4", "space_group": "Pbam", "property": "plasma frequency and Fermi velocity", "method": {"name": "r²SCAN", "program": "The DFT code and BoltzTraP2 26.3.1", "known_error": "In our tests on 28 metals, its plasma frequencies missed the measured ones by 13% in the median and were mostly too high, most of all in the magnets Fe and FeSn, at 1.7 and 2.6 times the measured."}, "notes": ["BoltzTraP2 interpolated the bands from 161 irreducible k-points. The sums over the Fermi surface are at 300 K, without spin–orbit coupling. The plasma frequency is Drude's, unscreened. All electrons are taken to have one mean free path λ, which isn't calculated. Correlations that make electrons heavier are left out."], "values": {"plasma_frequency_eV": 2.9, "rms_fermi_velocity_1e5_m_per_s": 4.88, "resistivity_times_mean_free_path_1e-16_ohm_m2": 30.3, "lowest_plasma_frequency_eV": 2.72, "highest_plasma_frequency_eV": 3.03, "resistivity_times_mean_free_path_along_best_axis_1e-16_ohm_m2": 27.1, "resistivity_times_mean_free_path_along_worst_axis_1e-16_ohm_m2": 33.1}, "structure": {"cell": {"a": 5.894, "b": 11.392, "c": 3.5}, "sites": [["Lu", "4g", 0.1292, 0.1499, 0], ["Ru", "4g", 0.1412, 0.4069, 0], ["B", "4h", 0.0234, 0.6928, 0.5], ["B", "4h", 0.1131, 0.5475, 0.5], ["B", "4h", 0.1349, 0.9703, 0.5], ["B", "4h", 0.2085, 0.814, 0.5]], "relaxed_in": "r²SCAN", "starting_structure": "a calculated one from the Materials Project"}, "ground_state": {"method": "r²SCAN", "program": "dft", "energy_above_hull_meV_per_atom": 0, "magnetic_order": "none"}, "notes_on_the_results": {"notes": ["The plasma frequency is 3.03 eV along b, 2.94 along a and 2.72 along c, with a root mean square of 2.90. On their own k-mesh, these sums have 0.13 states per eV and atom at the Fermi level.", "The resistivity times λ is 27.1 × 10⁻¹⁶ Ω m² along a, 31.3 along b and 33.1 along c, with a harmonic mean of 30.3."]}, "run_times": {"this_property": ["r²SCAN single point with band energies, 3 runs (24 atoms, 210 k-points): from 15 s (bands at 66 k-points) to 32 s (bands at 320 k-points) on 16 vCPUs (AMD EPYC), summing to 76 s.", "BoltzTraP2, band interpolation and Boltzmann transport, 2 runs (24 atoms): 3 s (7 bands, 66 irreducible k-points) and 5 s (8 bands, 161 irreducible k-points) on 4 vCPUs (AMD EPYC).", "Together these used 21 vCPU-minutes."]}}